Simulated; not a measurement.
{"formula": "Y3InO6", "space_group": "R-3", "property": "point defect", "of": {"defect": "Mg on Y's site"}, "method": {"name": "r²SCAN supercell at one k-point, searched from several starting structures in PBEsol, relaxed in VASP, given its energies by single points in our DFT code, corrected for its size, and set against HSE06's band edges", "program": "VASP 6.6.1 for the supercells' structures, with our DFT code for their energies, our DFT code for the band edges and the permittivity, and pydefect 0.10.1 for the correction", "known_error": "Twenty-four acceptors' levels were 0.26 eV from measured ones on average, and mostly too deep, and localised holes were up to 0.8 eV too deep; formation energies were 0.5 eV off for Schottky and Frenkel pairs, nearly all in halides, and a like calculation of neutral oxygen vacancies was 0.8 eV off. All those tests but the oxygen vacancies' had VASP's energies for the supercells, and not our DFT code's. The cells weren't relaxed again in our DFT code, which would usually change the energies only slightly. A capture's relaxation and emission peak are more sensitive to that."}, "notes": ["Charges from +3 to −1 were calculated, in a supercell of 60 atoms whose images lie 9.5 Å apart. There, at one mean-value k-point, away from Γ, VASP relaxed 16 defect structures with PBEsol, and then, with r²SCAN, the best at each charge that the defect held. A relaxation stops, often at its first step in the second functional, once it is predicted to gain under 4 meV more in the first or 8 meV in the second, and that gain is counted. One that runs out of steps may have up to 50 meV left. The size correction (after Kumagai and Oba) uses a static permittivity of 10.5 to 12.1 by axis.", "The remaining notes are on the crystal's structure and ground state.", "The gap in r²SCAN is typically 20 to 30% too narrow, by our tests."], "caution": "Some of these results are doubtful; see the notes after them.", "values": {"host_band_gap_eV": 5.2, "stable_charges": [1, 0, -1], "further_charges_may_be_stable": true, "transition_levels": [{"charges": "+1/0", "above_valence_band_eV": null, "below_conduction_band_eV": null}, {"charges": "0/-1", "above_valence_band_eV": 1.17, "below_conduction_band_eV": 4.03, "kind": "hole localised at the defect"}], "formation_energy_with_fermi_level_at_valence_band_top_eV": {"+1": null, "0": 2.35, "-1": 3.52}, "formation_energy_with_fermi_level_in_mid_gap_eV": 0.91, "growth_for_these_energies": {"favours_the_defect": "most", "chemical_potentials_from_elements_at_0_K_eV": {"Mg": -4.85, "Y": -8.03}, "in_equilibrium_with": ["the phases into which the crystal would decompose, in its place", "O₂ gas at 1000 K and 1 bar", "solid Y₂O₃ from the Materials Project", "solid MgO from the Materials Project"]}, "unpaired_electrons": {"+1": null, "0": 1, "-1": 0}, "capture_of_a_carrier": {"charge_before": 0, "captures": "electron", "zero_phonon_line_eV": 4.03, "relaxation_energy_eV": 1.08, "mean_phonon_energy_meV": 48, "huang_rhys_factor": 22.4, "classical_barrier_to_nonradiative_capture_eV": 2.03, "emission_peak_if_radiative_eV": 2.95, "emission_width_at_300_K_eV": 0.63}}, "structure": {"cell": {"a": 9.52, "c": 11.063}, "sites": [["Y", "18f", 0.0407, 0.2665, 0.2065], ["In", "3a", 0, 0, 0], ["In", "3b", 0, 0, 0.5], ["O", "18f", 0.0267, 0.2136, 0.4028], ["O", "18f", 0.028, 0.1872, 0.8752]], "relaxed_in": "r²SCAN", "starting_structure": "a calculated one from the Alexandria database"}, "ground_state": {"method": "r²SCAN", "program": "our DFT code", "energy_above_hull_meV_per_atom": 9, "magnetic_order": "none"}, "notes_on_the_results": {"notes": ["Aligned by the mean electrostatic potential, HSE06's valence-band top lies 0.73 eV below r²SCAN's, and its conduction-band bottom 0.24 eV above r²SCAN's, whose gap is 4.23 eV with the supercell's settings. Unless it is said below, a deep level stays put while those edges move, so its depth changes by that edge's shift.", "The formation energies and levels are from single points in our DFT code with r²SCAN, at the same k-point, on the structures that VASP relaxed: the perfect cell's and the defect's at charges of +3, +2, +1, 0 and −1, and also as the trapped hole distorts it. The elements' energies are our DFT code's too, as the chemical potentials are. The structures, the spins, the orbitals that decide which states count and the relaxation that follows a capture are VASP's. So are r²SCAN's own gap and band edges above, and the energy by which the perfect crystal traps a carrier, which therefore compares only roughly with the energies here.", "The level (+1/0) isn't settled, since if the localised hole comes out too deep, it comes out too near the valence band. At the level (0/−1) the hole is localised on a single O (one with 1 In, 1 Mg and 2 Y neighbours). Its energy is taken from the orbital that it empties, in the distorted cell with that orbital filled, since r²SCAN would spread it out, and moves with the valence-band top from r²SCAN to HSE06.", "At a charge of −1, it has 6 O at 2.13 to 2.39 Å, where Y had 6 O at 2.22 to 2.34 Å. At a charge of +1, it has 5 O at 1.99 to 2.20 Å, where Y had 6 O at 2.22 to 2.34 Å (of which 1 O is now 2.73 Å away), and lies 0.5 Å off the site, and one O atom has moved 1.4 Å off its site, and two O have formed a bond of 1.53 Å. At a charge of +2, with one unpaired electron and 84% of the atoms' spin on three O, it has 5 O at 2.03 to 2.16 Å, where Y had 6 O at 2.22 to 2.34 Å (of which 1 O is now 2.87 Å away), and lies 0.6 Å off the site, and one O atom has moved 1.6 Å off its site, and two O have formed a bond of 1.42 Å. At a charge of 0 the defect has the localised hole. 72% of its orbital is on one O. The O's bond to In, of 2.16 Å, lengthens by 0.08 Å, its 2 bonds to Y, of 2.17 to 2.30 Å, lengthen by between 0.08 and 0.11 Å, and its bond to Mg, of 2.35 Å, lengthens by 0.44 Å. The O moves 0.26 Å relative to those neighbours.", "These energies put the crystal 9 meV per atom above its competing phases of other formulas, which is within the functional's error, so it is taken as level with them, which narrows the chemical potentials' range or fixes them.", "At a charge of 0 the defect can capture an electron from the conduction-band bottom, which frees 4.03 eV. The atoms then move, by 2.8 amu^½ Å in mass-weighted distance, and give 1.08 eV to phonons, so the emission peaks at 2.95 eV. Of that relaxation, 0.37 eV is the correction for the cell's size, mostly for the ions' polarisation beyond it. The motion and its forces are only those within the cell. By the forces that set off that motion, the phonons' mean energy is 48 meV, and so the Huang–Rhys factor is 22. That makes the band 0.54 eV wide at half its height in the cold, and 0.63 eV at 300 K. The two states' parabolas cross 2.0 eV up, which is the classical barrier to capture without light. Any error in HSE06's gap passes into these energies. Stiff modes rule the phonons' mean energy, so the Huang–Rhys factor is a lower bound. The electron is taken from its band's edge, though by this method it first traps itself in this crystal, by perhaps 0.18 eV, which would lower the zero-phonon line by as much. In our tests in GaN, this method's emission peaks were 0.15 to 0.9 eV too low.", "At a charge of +2 the last hole lies on the host, is repelled by the defect, and is bound by less than the valence-band top moves from r²SCAN to HSE06, so that charge isn't counted. By this method a hole also traps itself in the perfect crystal, by 0.44 eV, so no more than the rest of its depth binds it to the defect. Whether a charge more positive than +1 is stable isn't known, since that turns on an energy that this method can't give.", "O₂ is taken as no richer than at 1000 K and 1 bar, and all else is at 0 K. With the Fermi level less than 1.69 eV below the conduction-band bottom its energy is below zero, so it would form until it had pushed the Fermi level back.", "The charge 0 is stable by only 0.17 eV, which is within this method's error, so it may not be stable at all. This Mg has no valence electron left to give once the defect's charge is −1, so at +1 the further holes are on the host's atoms. Only the nearest neighbours are listed, so longer bonds may be left out. HSE06 often makes so wide a gap too narrow, by a few tenths of an eV or, in the widest, by over 2 eV, so levels may lie further from one edge or both than is given, and one just inside the true gap may be missed. The edges' error also passes into the formation energies of charged states, and of those with a shallow or localised carrier.", "With two or more holes, this defect may have a lower structure than the search found, since two O atoms can then bond, and not every pair was tried. So the values that this is likeliest to change aren't given, and the others are for the structures that were found.", "The remaining notes are on the crystal's structure and ground state.", "Learned potentials relaxed some other structures of this formula and put them higher, and DFT didn't calculate them, so one may still be lower."]}, "run_times": {"this_property": ["Our DFT code, r²SCAN single point, 8 runs: from 5 s (20 atoms, 32 k-points) to 48 s (60 atoms, 1 k-point, spin-polarised) on 4 vCPUs, summing to 3.8 min.", "Our DFT code, HSE06 single point with band energies (20 atoms, 3×3×3 k-mesh, bands at 2 k-points): 82 s on 16 vCPUs (AMD EPYC).", "Our DFT code, r²SCAN single point with band energies, 2 runs (20 atoms, 81 k-points): 15 s (bands at 4 k-points) and 71 s (bands at 13 k-points) on 4 vCPUs (Intel Xeon).", "Our DFT code, r²SCAN DFPT Γ-point phonons, permittivity and Born charges with their ground state (20 atoms, 32 k-points, further k-points of its own for the field's response): 24 s on 16 vCPUs (AMD EPYC).", "pydefect, finite-size charge corrections, 27 runs: 2 to 3 s each on 4 vCPUs, summing to 57 s.", "Its runs, timed or not, include those on the perfect crystal, and any on an element, but not those behind its hull of competing phases."]}}